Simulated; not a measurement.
{"material": "HfO2, as a (011) film at +1% biaxial strain", "series": ["HfO2, in a cell of 32 formula units, as a film at +1% strain: the film's plane changes", "Fluorite oxides, in a cell of 32 formula units, as a (011) film at +1% strain: the host changes", "HfO2, in a cell of 32 formula units, as a (011) film: the strain changes"], "method": "Plane-wave PAW DFT in our DFT code, with static nuclei, in a neutral periodic cell of 32 formula units, Hf32O64. Structures were searched with the learned potential PET-MAD, which also proposed the steps, and relaxed on r²SCAN+rVV10's forces at the k-point (¼, ¼, ¼). Values in r²SCAN, PBEsol and LDA are each relaxed again in that functional, on its own lattice, and HSE06's are single points on the r²SCAN+rVV10 structures. Energies, gaps and charges are taken on four k-points that include Γ, after a search for lower electronic states, which also tries spin in the main method, and in the others if the gap is narrow. A gap is between the last filled and the first empty level there, a defect's included. The smooth cutoff is centred at 570 eV, or 510 eV in HSE06. The film is a bulk cell with no surfaces, whose plane is held at this strain from the same composition's stress-free polar phase (positive is tensile). It can stretch and shear out of that plane. The polar phase's long axis is a, its polar and spacer layers alternate along b, and its polar axis is c. Space groups are those of the pure oxides. The starting state was tested for a plateau by relaxing its atoms further, towards 0.001 eV/Å, and then its cell if they moved, and any fall of over 0.5 meV per formula unit was kept. The reversed states and any minimum on a route weren't tested so. Coordinations are Hoppe's effective ones, with their weighted bond lengths. Uniform reversal is a climbing elastic band on which the rows of anions along c are held in step, as is the ions' net shift along a and b. The atoms are otherwise free. A barrier is its top over the starting state. That top wasn't tested for a second unstable direction, so a lower way may lie beside it. The polarisation is half the charge that a reversal moves along c, by Berry phases. Those phases, and the images' and the reversed state's energies, are at (¼, ¼, ¼). The steepest slope is the field along c at which the band's own path would run downhill throughout. Nothing is relaxed in a field, so it only estimates the intrinsic coercive field. Real films switch by nuclei and moving walls, at lower fields. The free path holds no atoms, and its barrier depends on the cell's size. It was searched with PET-MAD, on which its way between the saddles rests. The other methods have only the saddle that is highest in the main one.", "known_errors": ["The checks against measurements give mean differences, for r²SCAN+rVV10 unless another method is named. Our marks were set beforehand. A value's is in brackets, and changes between compositions or stresses have to be within 50% of their size, with 80% going the right way.", "The polarisation by the tetragonal route, against spontaneous ones inferred from Y-doped HfO2 films: 12% off on 3 values (mark 20%). This met our marks.", "That polarisation, against √3 times the remanent one of (111) HfO2 films with Ce, Y or Zr: 2.1 times as large on 5 values (mark 20%); the changes are 46% off; 2 of 2 go the right way. This missed our marks. A remanent value counts only the part of a film that is polar and switches.", "The steepest slope of a uniform reversal's energy against its polarisation, on the route where it's least, against the coercive fields along c of (111) HfO2 films with Ce, Y or Zr: 7.7 times as large on 5 values (mark 50%). This missed our marks. Films switch by nuclei and moving walls.", "Barriers have no measured values. Other dopants weren't checked, nor the effects of vacancies or strain.", "VASP's r²SCAN+rVV10 differs by 4% on 22 barriers (of 74 meV per formula unit on average).", "In undoped crystals, on 24 barriers (of 106 meV per formula unit on average), the differences from the RPA are 5% for r²SCAN+rVV10, 7% for r²SCAN, 5% for PBEsol, 9% for LDA and 12% for HSE06.", "The free path is searched twice, the second time harder, and the lower sound one is kept. ", "Our DFT code warns that the Berry phases' mesh is coarse, but 2×2×4 k-points changed 15 polarisations by 0.3% at most.", "Another quasi-random arrangement of the dopants changed 48 uniform barriers by 11% on average, and 37 meV per formula unit at most."], "doubts": ["Some of these results are doubtful; see the notes after them."], "starting_state": {"r²SCAN+rVV10": {"a_b_c_A": [5.283, 5.02, 5.052], "angles_deg": [91.0, 90.0, 90.0], "volume_per_cation_site_A3": 33.49, "by_element": {"Hf": {"coordination": 6.8, "bond_A": 2.137, "bader_charge_e": 2.73}, "O": {"coordination": 3.4, "bond_A": 2.136, "bader_charge_e": -1.37}}, "mean_anion_shifts_from_fluorite_A": {"tetragonal_along_a": 0.359, "polar_along_c": 0.278, "antipolar_along_c": 0.282}, "mean_stress_in_the_plane_GPa": 3.9}, "gap_eV": {"r²SCAN+rVV10": 4.95, "HSE06": 6.12}}, "uniform_reversal": {"by the tetragonal structure": {"motion": "The threefold oxygens go back through their fluorite sites, and the same layers end polar.", "barrier_meV_per_formula_unit": {"r²SCAN+rVV10": 88.9, "r²SCAN": 87.0, "PBEsol": 84.2, "LDA": 86.0, "HSE06": 84.5}, "polarisation_uC_per_cm2": {"r²SCAN+rVV10": 51.4, "r²SCAN": 49.3, "PBEsol": 52.0, "LDA": 54.7}, "steepest_slope_as_a_field_there_and_back_MV_per_cm": {"r²SCAN+rVV10": [18.5, 18.5], "r²SCAN": [17.9, 17.8], "PBEsol": [17.3, 17.3], "LDA": [18.4, 18.4]}, "reversed_state's_energy_meV_per_formula_unit": {"r²SCAN+rVV10": 0.0, "r²SCAN": 0.0, "PBEsol": 0.0, "LDA": 0.0}, "r²SCAN+rVV10": {"tetragonal_minimum": "none, so the band may pass by other structures", "polarisation_normal_to_the_film_uC_per_cm2": 35.9, "anions'_mean_travel_against_the_cations_A": 0.556, "effective_charge_of_an_anion_over_that_travel_e": -1.93, "images": {"charge_switched_uC_per_cm2": [0.0, 7.1, 14.1, 21.4, 29.7, 40.3, 51.7, 62.7, 73.2, 81.5, 88.8, 95.8, 102.8], "energy_meV_per_formula_unit": [0.0, 9.7, 33.1, 60.3, 81.1, 88.9, 88.3, 88.9, 81.2, 60.6, 33.4, 9.9, 0.0], "largest_force_left_eV_per_A": 0.02}}, "top": {"r²SCAN+rVV10": {"a_b_c_A": [5.283, 5.045, 5.048], "angles_deg": [90.8, 90.0, 90.0], "volume_per_cation_site_A3": 33.63, "by_element": {"Hf": {"coordination": 6.1, "bond_A": 2.124, "bader_charge_e": 2.74}, "O": {"coordination": 3.1, "bond_A": 2.124, "bader_charge_e": -1.37}}, "mean_anion_shifts_from_fluorite_A": {"tetragonal_along_a": 0.31, "polar_along_c": 0.056, "antipolar_along_c": 0.044}, "mean_stress_in_the_plane_GPa": 3.7}, "gap_eV": {"r²SCAN+rVV10": 5.26, "HSE06": 6.4}}}, "with the layers changing roles": {"motion": "The spacer layers turn polar as the polar ones turn into spacers. Halfway is the Pbcn structure, or the tetragonal one where the antipolar shift vanishes.", "barrier_meV_per_formula_unit": {"r²SCAN+rVV10": 89.0, "r²SCAN": 87.0, "PBEsol": 84.2, "LDA": 85.9, "HSE06": 84.7}, "polarisation_uC_per_cm2": {"r²SCAN+rVV10": 51.4, "r²SCAN": 49.3, "PBEsol": 52.0, "LDA": 54.7}, "steepest_slope_as_a_field_there_and_back_MV_per_cm": {"r²SCAN+rVV10": [18.3, 18.1], "r²SCAN": [17.4, 17.3], "PBEsol": [17.7, 17.2], "LDA": [18.3, 18.3]}, "reversed_state's_energy_meV_per_formula_unit": {"r²SCAN+rVV10": 0.0, "r²SCAN": 0.0, "PBEsol": 0.0, "LDA": 0.0}, "antipolar_shift_near_halfway_A": {"r²SCAN+rVV10": 0.03, "r²SCAN": 0.02, "PBEsol": 0.02, "LDA": 0.01}, "r²SCAN+rVV10": {"polarisation_normal_to_the_film_uC_per_cm2": 35.9, "anions'_mean_travel_against_the_cations_A": 0.556, "effective_charge_of_an_anion_over_that_travel_e": -1.93, "images": {"charge_switched_uC_per_cm2": [0.0, 8.0, 16.3, 25.2, 33.6, 42.2, 51.5, 61.0, 68.7, 77.4, 86.3, 94.8, 102.8], "energy_meV_per_formula_unit": [0.0, 12.2, 42.1, 71.5, 85.6, 88.9, 88.7, 88.9, 86.0, 72.0, 42.7, 12.3, 0.0], "largest_force_left_eV_per_A": 0.04}}, "top": {"r²SCAN+rVV10": {"a_b_c_A": [5.283, 5.044, 5.047], "angles_deg": [90.8, 90.0, 90.0], "volume_per_cation_site_A3": 33.62, "by_element": {"Hf": {"coordination": 6.1, "bond_A": 2.125, "bader_charge_e": 2.74}, "O": {"coordination": 3.1, "bond_A": 2.125, "bader_charge_e": -1.37}}, "mean_anion_shifts_from_fluorite_A": {"tetragonal_along_a": 0.308, "polar_along_c": -0.047, "antipolar_along_c": 0.04}, "mean_stress_in_the_plane_GPa": 3.7}, "gap_eV": {"r²SCAN+rVV10": 5.25, "HSE06": 6.39}}}, "across the cation planes": {"motion": "The threefold oxygens go on through a plane of cations, by the Pbcm structure. That moves charge the opposite way to the other two routes.", "barrier_meV_per_formula_unit": {"r²SCAN+rVV10": 168.5, "r²SCAN": 182.5, "PBEsol": 170.6, "LDA": 167.8, "HSE06": 201.9}, "polarisation_uC_per_cm2": {"r²SCAN+rVV10": 69.4, "r²SCAN": 70.9, "PBEsol": 69.0, "LDA": 68.3}, "steepest_slope_as_a_field_there_and_back_MV_per_cm": {"r²SCAN+rVV10": [17.3, 17.3], "r²SCAN": [18.0, 18.0], "PBEsol": [17.6, 17.6], "LDA": [18.3, 18.3]}, "reversed_state's_energy_meV_per_formula_unit": {"r²SCAN+rVV10": 0.0, "r²SCAN": 0.0, "PBEsol": 0.0, "LDA": 0.0}, "r²SCAN+rVV10": {"polarisation_normal_to_the_film_uC_per_cm2": 48.5, "anions'_mean_travel_against_the_cations_A": 0.707, "effective_charge_of_an_anion_over_that_travel_e": -2.05, "images": {"charge_switched_uC_per_cm2": [0.0, 8.3, 19.5, 34.0, 51.0, 69.4, 87.8, 104.8, 119.3, 130.6, 138.9], "energy_meV_per_formula_unit": [0.0, 10.8, 45.3, 97.4, 147.4, 168.2, 147.3, 97.3, 45.0, 10.6, 0.0], "largest_force_left_eV_per_A": 0.02}}, "top": {"r²SCAN+rVV10": {"a_b_c_A": [5.283, 4.984, 4.948], "angles_deg": [92.7, 90.0, 90.0], "volume_per_cation_site_A3": 32.54, "by_element": {"Hf": {"coordination": 6.1, "bond_A": 2.117, "bader_charge_e": 2.72}, "O": {"coordination": 3.1, "bond_A": 2.104, "bader_charge_e": -1.36}}, "mean_anion_shifts_from_fluorite_A": {"tetragonal_along_a": 0.366, "polar_along_c": 0.619, "antipolar_along_c": 0.619}, "mean_stress_in_the_plane_GPa": 2.6}, "gap_eV": {"r²SCAN+rVV10": 4.94, "HSE06": 5.93}}}}, "easiest_uniform_route": {"r²SCAN+rVV10": "by the tetragonal structure or with the layers changing roles (within 2 meV)", "r²SCAN": "by the tetragonal structure or with the layers changing roles (within 2 meV)", "PBEsol": "by the tetragonal structure or with the layers changing roles (within 2 meV)", "LDA": "with the layers changing roles or by the tetragonal structure (within 2 meV)", "HSE06": "by the tetragonal structure or with the layers changing roles (within 2 meV)"}, "lowest_free_path_found": {"search": "PET-MAD relaxed 14 paths, towards 3 reversed states. The one that was kept, by its r²SCAN+rVV10 top, began as the route across the cation planes, taken by single rows of oxygen. It has 6 high summits in PET-MAD, of which r²SCAN+rVV10 refined 2.", "barrier_meV_per_formula_unit": {"r²SCAN+rVV10": 29.3, "HSE06": 42.3}, "PET-MAD": {"deepest_well_on_the_way_under_both_polar_states_meV_per_formula_unit": 9}, "r²SCAN+rVV10": {"barrier_eV_per_cell": 0.94, "barrier_over_the_lowest_uniform_one": 0.33, "rows_of_oxygen_at_the_top": {"under a fifth of the way": 0, "on their way": 4, "over four fifths of the way": 4}}, "top": {"r²SCAN+rVV10": {"a_b_c_A": [5.283, 4.963, 5.028], "angles_deg": [92.0, 90.0, 90.0], "volume_per_cation_site_A3": 32.94, "by_element": {"Hf": {"coordination": 6.7, "bond_A": 2.128, "bader_charge_e": 2.73}, "O": {"coordination": 3.4, "bond_A": 2.125, "bader_charge_e": -1.36}}, "mean_anion_shifts_from_fluorite_A": {"tetragonal_along_a": 0.323, "polar_along_c": 0.746, "antipolar_along_c": 0.743}, "mean_stress_in_the_plane_GPa": -0.1}, "gap_eV": {"r²SCAN+rVV10": 5.08, "HSE06": 6.22}}}, "changes": {"from": "HfO2, as a (011) film at 0% biaxial strain", "the barrier to uniform reversal by the tetragonal structure, in meV per formula unit": {"r²SCAN+rVV10": 1.3, "r²SCAN": 1.0, "PBEsol": 2.1, "LDA": 3.6, "HSE06": 2.9, "methods_agree_on_the_sign": "too close to tell"}, "the barrier to uniform reversal with the layers changing roles, in meV per formula unit": {"r²SCAN+rVV10": 1.4, "r²SCAN": 1.0, "PBEsol": 2.1, "LDA": 3.5, "HSE06": 3.3, "methods_agree_on_the_sign": "too close to tell"}, "the barrier to uniform reversal across the cation planes, in meV per formula unit": {"r²SCAN+rVV10": -2.0, "r²SCAN": -1.3, "PBEsol": -2.4, "LDA": -2.6, "HSE06": 0.1, "methods_agree_on_the_sign": "too close to tell"}, "the barrier on the lowest free path found, in meV per formula unit": {"r²SCAN+rVV10": -27.1, "HSE06": -11.2, "methods_agree_on_the_sign": "yes among these, but there is no value in r²SCAN, PBEsol and LDA"}, "the polarisation that reverses by the tetragonal structure, in μC/cm²": {"r²SCAN+rVV10": -2.5, "r²SCAN": -2.8, "PBEsol": -2.4, "LDA": -2.1, "methods_agree_on_the_sign": "yes"}, "the polarisation that reverses across the cation planes, in μC/cm²": {"r²SCAN+rVV10": 1.3, "r²SCAN": 1.6, "PBEsol": 1.3, "LDA": 0.9, "methods_agree_on_the_sign": "yes"}}, "r²SCAN+rVV10_structure_at_the_top_by_the_tetragonal_structure": {"cell_A": [[10.566, 0.0, 0.0], [-0.003, 10.09, -0.092], [-0.003, -0.048, 10.095]], "fractional_positions": {"Hf": "0.0040 0.0006 0.0147; 0.0040 0.0006 0.5147; 0.9972 0.2489 0.2648; 0.9972 0.2489 0.7648; 0.0040 0.5006 0.0147; 0.0040 0.5006 0.5147; 0.9972 0.7489 0.2648; 0.9972 0.7489 0.7648; 0.2459 0.0005 0.2647; 0.2459 0.0005 0.7647; 0.2528 0.2488 0.0147; 0.2528 0.2488 0.5147; 0.2459 0.5005 0.2647; 0.2459 0.5005 0.7647; 0.2528 0.7488 0.0147; 0.2528 0.7488 0.5147; 0.5040 0.0006 0.0147; 0.5040 0.0006 0.5147; 0.4972 0.2489 0.2648; 0.4972 0.2489 0.7648; 0.5040 0.5006 0.0147; 0.5040 0.5006 0.5147; 0.4972 0.7489 0.2648; 0.4972 0.7489 0.7648; 0.7459 0.0005 0.2647; 0.7459 0.0005 0.7647; 0.7528 0.2488 0.0147; 0.7528 0.2488 0.5147; 0.7459 0.5005 0.2647; 0.7459 0.5005 0.7647; 0.7528 0.7488 0.0147; 0.7528 0.7488 0.5147", "O": "0.1526 0.1280 0.1409; 0.0975 0.1280 0.3909; 0.1526 0.1280 0.6409; 0.0975 0.1280 0.8909; 0.0934 0.3805 0.1495; 0.1565 0.3805 0.3995; 0.0934 0.3805 0.6495; 0.1565 0.3805 0.8995; 0.1526 0.6280 0.1409; 0.0975 0.6280 0.3909; 0.1526 0.6280 0.6409; 0.0975 0.6280 0.8909; 0.0934 0.8805 0.1495; 0.1565 0.8805 0.3995; 0.0934 0.8805 0.6495; 0.1565 0.8805 0.8995; 0.4021 0.1212 0.1408; 0.3479 0.1212 0.3908; 0.4021 0.1212 0.6408; 0.3479 0.1212 0.8908; 0.3439 0.3687 0.1497; 0.4061 0.3686 0.3997; 0.3439 0.3687 0.6497; 0.4061 0.3686 0.8997; 0.4021 0.6212 0.1408; 0.3479 0.6212 0.3908; 0.4021 0.6212 0.6408; 0.3479 0.6212 0.8908; 0.3439 0.8687 0.1497; 0.4061 0.8686 0.3997; 0.3439 0.8687 0.6497; 0.4061 0.8686 0.8997; 0.6526 0.1280 0.1409; 0.5975 0.1280 0.3909; 0.6526 0.1280 0.6409; 0.5975 0.1280 0.8909; 0.5934 0.3805 0.1495; 0.6565 0.3805 0.3995; 0.5934 0.3805 0.6495; 0.6565 0.3805 0.8995; 0.6526 0.6280 0.1409; 0.5975 0.6280 0.3909; 0.6526 0.6280 0.6409; 0.5975 0.6280 0.8909; 0.5934 0.8805 0.1495; 0.6565 0.8805 0.3995; 0.5934 0.8806 0.6495; 0.6565 0.8805 0.8995; 0.9021 0.1212 0.1408; 0.8479 0.1212 0.3908; 0.9021 0.1212 0.6408; 0.8479 0.1212 0.8908; 0.8439 0.3687 0.1497; 0.9061 0.3686 0.3997; 0.8439 0.3687 0.6497; 0.9061 0.3686 0.8997; 0.9021 0.6212 0.1408; 0.8479 0.6212 0.3908; 0.9021 0.6212 0.6408; 0.8479 0.6212 0.8908; 0.8439 0.8687 0.1497; 0.9061 0.8686 0.3997; 0.8439 0.8687 0.6497; 0.9061 0.8686 0.8997"}}, "notes_on_the_results": {"doubts": ["r²SCAN+rVV10 found no saddle near the free path's top, which was only relaxed across PET-MAD's path, and wasn't relaxed in other functionals.", "The free path's top lies at 2.14 eV a cell in PET-MAD and 0.94 in r²SCAN+rVV10, where an atom has moved 0.77 Å from the path. So the search is a poor guide here, and it wasn't tested that this saddle still joins the two states."]}, "run_times": ["tighter r²SCAN+rVV10 relaxations of the phases in our DFT code, 7 runs (96 atoms): 46 to 200 s each on 8 vCPUs (AMD EPYC, Intel Xeon).", "one route's r²SCAN+rVV10 relaxations and elastic bands in our DFT code, with starts and steps from PET-MAD, 3 runs (96 atoms): 790 to 1,080 s each on 8 vCPUs (AMD EPYC, Intel Xeon).", "a search for paths with PET-MAD, and its r²SCAN+rVV10 saddles in our DFT code, 2 runs (96 atoms): 923 to 1,503 s each on 16 vCPUs (AMD EPYC).", "r²SCAN+rVV10 single points in our DFT code, with a search for lower electronic states and Bader charges (96 atoms): 1,808 s on 8 vCPUs (AMD EPYC).", "the phases, bands and saddle relaxed again in r²SCAN, in our DFT code, with steps from PET-MAD, 2 runs (96 atoms): 77 to 1,456 s each on 8 vCPUs (AMD EPYC).", "tighter r²SCAN relaxations of the phases in our DFT code, 2 runs (96 atoms): 98 to 215 s each on 8 vCPUs (AMD EPYC, AMD EPYC 9755).", "r²SCAN single points in our DFT code, with a search for lower electronic states (96 atoms): 577 s on 8 vCPUs (AMD EPYC).", "the phases, bands and saddle relaxed again in PBEsol, in our DFT code, with steps from PET-MAD, 2 runs (96 atoms): 91 to 2,712 s each on 8 vCPUs (Intel Xeon).", "tighter PBEsol relaxations of the phases in our DFT code, 2 runs (96 atoms): 52 to 528 s each on 8 vCPUs (AMD EPYC 9755, Intel Xeon).", "PBEsol single points in our DFT code, with a search for lower electronic states (96 atoms): 226 s on 8 vCPUs (Intel Xeon).", "the phases, bands and saddle relaxed again in LDA, in our DFT code, with steps from PET-MAD, 2 runs (96 atoms): 78 to 3,663 s each on 8 vCPUs (AMD EPYC, Intel Xeon).", "tighter LDA relaxations of the phases in our DFT code, 2 runs (96 atoms): 39 to 273 s each on 8 vCPUs (AMD EPYC).", "LDA single points in our DFT code, with a search for lower electronic states (96 atoms): 215 s on 8 vCPUs (AMD EPYC 9755).", "HSE06 single points in our DFT code, with a search for lower electronic states (96 atoms): 3,123 s on 16 vCPUs (AMD EPYC).", "HSE06 single points in our DFT code, with a search for lower electronic states (96 atoms): 77 s on one H100.", "r²SCAN+rVV10 single points in our DFT code, with a search for lower electronic states and Berry phases (96 atoms): 6,341 s on 8 vCPUs (Intel Xeon).", "r²SCAN single points in our DFT code, with a search for lower electronic states and Berry phases (96 atoms): 2,338 s on 8 vCPUs (Intel Xeon).", "PBEsol single points in our DFT code, with a search for lower electronic states and Berry phases (96 atoms): 1,439 s on 8 vCPUs (Intel Xeon).", "LDA single points in our DFT code, with a search for lower electronic states and Berry phases (96 atoms): 878 s on 8 vCPUs (AMD EPYC)."]}